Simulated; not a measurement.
{"formula": "EuF3", "space_group": "P-3m1", "property": "effective masses", "method": {"name": "r²SCAN without spin–orbit coupling or phonons, as the bare bands' conductivity masses, averaged over each edge's carriers at 300 K", "program": "The DFT code and BoltzTraP2 26.3.1"}, "notes": ["A carrier's mass is the harmonic mean over directions.", "The distance to the next band is the least at one k-point, among the states within 0.1 eV of the edge.", "A density-of-states mass is that of one band with both spins which would hold as many carriers.", "Spin–orbit coupling on its heavy atoms can change the masses markedly.", "The moments are held in their order, which a real crystal may have lost at 300 K. Another order, even of nearly the same energy, can halve or double a heavy mass.", "Values are capped at 50 mₑ. A heavier mass is only rough, and the interpolation's noise can make it far too light.", "The remaining notes are on the crystal's structure and ground state.", "r²SCAN puts Eu's filled 4f levels too high, which narrows the gap of a compound of divalent Eu or closes it, and its volume can be 5% too small. It also binds trivalent Eu too weakly, by about 0.6 eV for each Eu atom beyond its usual error, in our test against measurement.", "Beside the open 4f shell of trivalent Ce, Eu or Yb, the gap in r²SCAN usually opens at the 4f levels, and was 4 to 8 times too narrow in our tests on five oxides.", "r²SCAN can choose the wrong magnetic order, or give one to a crystal that really has none."], "caution": "Some of these results are doubtful; see the notes after them.", "values": {"electron_mass_mₑ": 8.2, "electron_masses_by_direction_mₑ": {"in the ab plane": 10, "along c": 5.7}, "electron_density_of_states_mass_mₑ": 5.6, "effective_density_of_conduction_states_at_300_K_per_cm3": 3.4e+20, "conduction_bottom_at": "A", "distance_to_the_next_conduction_band_of_its_spin_eV": "over 5", "distance_to_the_conduction_bottom_of_the_other_spin_eV": 3.87, "hole_mass_mₑ": 8.4, "hole_masses_by_direction_mₑ": {"in the ab plane": "over 50", "along c": 2.9}, "hole_density_of_states_mass_mₑ": 14, "effective_density_of_valence_states_at_300_K_per_cm3": 1.3e+21, "valence_top_at": "Γ", "distance_to_the_next_valence_band_of_its_spin_eV": 0.03, "distance_to_the_valence_top_of_the_other_spin_eV": 1.68}, "structure": {"cell": {"a": 4.016, "c": 4.449}, "sites": [["Eu", "1a", 0, 0, 0], ["F", "1b", 0, 0, 0.5], ["F", "2d", "1/3", "2/3", 0.1121]], "relaxed_in": "r²SCAN", "starting_structure": "a guess, made by putting other elements into another crystal's structure, and relaxing or resizing it with learned potentials"}, "ground_state": {"method": "r²SCAN", "program": "dft", "energy_above_hull_meV_per_atom": 45, "magnetic_order": "ferromagnetic", "kind_of_order_is_decided_in_this_method": false}, "notes_on_the_results": {"notes": ["Electrons, whose edge lies at A: 10.5 mₑ in the ab plane and 5.72 along c, with a harmonic mean of 8.20. Their density-of-states mass, that of one band with both spins which would hold as many carriers as all their valleys do, is 5.64 mₑ. At the edge's own wavevector, the next band of its spin lies 7.16 eV higher. Among the states within 0.1 eV of the edge, that vertical distance falls to about 6.52 eV. The other spin's edge lies about 3.87 eV higher.", "Holes, whose edge lies at Γ: 180 mₑ in the ab plane and 2.90 along c, with a harmonic mean of 8.42. Their density-of-states mass, that of one band with both spins which would hold as many carriers as all their valleys do, is 13.9 mₑ. At the edge's own wavevector, the next band of its spin lies 0.11 eV lower. Among the states within 0.1 eV of the edge, that vertical distance falls to about 0.03 eV. The other spin's edge lies about 1.68 eV lower.", "HSE06 puts the valence top at M, so the holes' masses may differ from these.", "The gap of these bands, 0.67 eV, is well under HSE06's, 4.94, so their edges may be other states than the real ones, or have other shapes.", "The remaining notes are on the crystal's structure and ground state.", "The crystal lies 45 meV per atom above another structure of this formula, one built by analogy with a form of NdF₃, in space group P6_3cm.", "Another structure of this formula, a measured one (COD 1532444) in space group Pnma, lies 42 meV per atom below the crystal.", "Its Eu has a moment of about 6 μB, which marks it as trivalent, or nearly so. The real trivalent ion has no moment in its ground state, since its orbital moment, which is left out here, cancels its spin. r²SCAN also puts its one empty majority-spin 4f level at or just above the Fermi level, which closes any real gap or makes it far too narrow.", "The magnetic order is undecided, since the lowest states are too close to rank with confidence.", "The gap depends on the order: in r²SCAN and on the same k-points, another state, with opposed spins and no net moment, has a gap that is 0.08 eV wider."], "on_the_method": {"known_error": "We have no test on magnets or on bands as narrow as its electrons' and holes', whose masses depend strongly on the functional, and whose real carriers often hop as small polarons."}}, "run_times": {"this_property": ["r²SCAN single point with band energies, 4 runs (4 atoms, 900 k-points, spin-polarised): from 12 s (bands at 274 k-points) to 14 s (bands at 320 k-points) on 4 vCPUs (Intel Xeon), summing to 53 s.", "BoltzTraP2, band interpolation and Boltzmann transport (4 atoms, 4 bands, 336 irreducible k-points): 11 s on 4 vCPUs (AMD EPYC).", "Together these used 4.3 vCPU-minutes."]}}